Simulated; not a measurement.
{"formula": "Rb2NaBiF6", "space_group": "Fm-3m", "property": "dielectric response", "method": {"name": "r²SCAN perturbation theory, at 0 K", "program": "dft", "known_error": "In our tests of r²SCAN on salts of Pb or Bi, without spin–orbit coupling, no electronic permittivity under 10 was compared with a measurement."}, "notes": ["The indices and the reflectance, at normal incidence, hold well below the gap and above the vibrations, and the polarisability is by Clausius and Mossotti's relation.", "Tensors have x along a and y in the plane of a and b, and a Born tensor is that of the atom at its site's listed position, with a row for each direction of the field.", "The listed frequencies are harmonic, at Γ and transverse, with each degenerate set given once, and a negative one is imaginary. Stability away from Γ wasn't calculated.", "The remaining notes are on the crystal's structure and ground state.", "Without spin–orbit coupling, the gap in r²SCAN of a compound of Pb, Bi or Po can be far wider than the real one, as it is in PbTe and Bi₂Te₃.", "With spin–orbit coupling a gap in r²SCAN is usually too narrow, so it needn't be nearer the real one than the gap without."], "caution": "Some of these results are doubtful; see the notes after them.", "structure": {"cell": {"a": 8.983}, "sites": [["Rb", "8c", 0.25, 0.25, 0.25], ["Na", "4a", 0, 0, 0], ["Bi", "4b", 0.5, 0.5, 0.5], ["F", "24e", 0.2496, 0, 0]], "relaxed_in": "r²SCAN", "starting_structure": "a measured one from the Crystallography Open Database"}, "values": {"static_permittivity": null, "electronic_permittivity": 2.24, "ionic_permittivity": null, "refractive_index": 1.5, "principal_refractive_indices": [1.496, 1.496, 1.496], "birefringence": 0.0, "reflectance_below_the_gap": 0.04, "electronic_polarisability_Å3_per_formula_unit": 12.6, "static_permittivity_tensor": null, "electronic_permittivity_tensor": [[2.24, 0, 0], [0, 2.24, 0], [0, 0, 2.24]], "born_charges_e": [{"site": "Rb", "mean": 1.21}, {"site": "Na", "mean": 1.22}, {"site": "Bi", "mean": 3.57}, {"site": "F", "mean": -1.2, "tensor": [[-1.99, 0, 0], [0, -0.81, 0], [0, 0, -0.81]]}], "infrared_active_frequencies_cm-1": [50, 108, 233, 330], "permittivity_that_each_adds": null, "other_optical_frequencies_cm-1": [-64, 54, 73, 170, 382, 481], "highest_polar_longitudinal_frequency_cm-1": 428}, "ground_state": {"method": "r²SCAN", "program": "dft", "energy_above_hull_meV_per_atom": 16, "magnetic_order": "none"}, "notes_on_the_results": {"notes": ["The static permittivity is too unsure to count as a result. A vibration at Γ is imaginary, at 64i cm⁻¹, so in r²SCAN the crystal would distort, unless zero-point motion or heat holds it. The ions' response holds only at a minimum. Moving the atoms along the vibration at 64i cm⁻¹ would lower the space group to I4/m, R-3 or C2/m, or further, depending on how its components are combined. As calculated, the static permittivity would be 17.4.", "The lowest optical vibration's kinetic energy is 100% F, and the highest one's 100% F.", "The structure's symmetry forbids piezoelectricity."]}, "run_times": {"this_property": ["r²SCAN DFPT Γ-point phonons, permittivity and Born charges with their ground state (10 atoms, 4×4×4 k-mesh, further k-points of its own for the field's response): 87 s on 4 vCPUs (AMD EPYC 7R13)."]}}